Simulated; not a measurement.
{"formula": "NbO(PO4)", "space_group": "P4/n", "property": "quasiparticle band gap", "method": {"name": "G₀W₀ from r²SCAN, without phonons or spin–orbit coupling, but for the values that name the coupling", "program": "dft", "known_error": "In our tests on 47 oxides of early transition metals, G₀W₀ from r²SCAN was nearly always too wide: by 0.3 eV on average against ten band gaps, and by 1.2 against 37 edges of absorption. With Ti, V or Cr that is probably partly because our basis is incomplete."}, "notes": ["For the gap with spin–orbit coupling, each band edge is moved as the coupling moves it in r²SCAN.", "Excitons absorb light below this gap: by some tens of meV in a covalent semiconductor, by up to several tenths of an eV in an oxide, and by 1 to 4 eV where molecular ions or separate groups, such as NO₂⁻ or VO₄³⁻, hold them.", "The DFT code gives the quasiparticle levels, and our own scripts extrapolate them in plane waves and k-points and interpolate them onto a denser mesh of k-points.", "Coordinates of k are in the reciprocal axes of the conventional cell."], "caution": "Some of these results are doubtful; see the notes after them.", "values": {"band_gap_eV": 5.71, "gap_type": "indirect", "valence_top_at": "R", "conduction_bottom_at": "M", "least_direct_gap_eV": 5.95, "least_direct_gap_at": "near k = (0.3, 0, 0.5)", "numerical_error_eV": 0.08, "quasiparticle_weight_at_valence_top": 0.77, "quasiparticle_weight_at_conduction_bottom": 0.79, "gap_between_the_same_states_in_r²SCAN_eV": 3.83, "gap_between_the_same_states_with_bare_exchange_eV": 14.8, "band_gap_with_spin_orbit_eV": 5.71, "least_direct_gap_with_spin_orbit_eV": 5.96}, "structure": {"origin_choice": 2, "cell": {"a": 6.419, "c": 4.103}, "sites": [["Nb", "2c", 0.25, 0.25, 0.2813], ["P", "2a", 0.25, 0.75, 0], ["O", "2c", 0.25, 0.25, 0.7098], ["O", "8g", 0.0561, 0.7302, 0.786]], "relaxed_in": "r²SCAN", "starting_structure": "a measured one from the Crystallography Open Database"}, "ground_state": {"method": "r²SCAN", "program": "dft", "energy_above_hull_meV_per_atom": 0, "band_gap_eV": 3.82, "magnetic_order": "none"}, "notes_on_the_results": {"notes": ["In r²SCAN the valence-band top is at Γ, where G₀W₀'s band is too near its own top to tell which is higher.", "On 32 k-points, with the screening and the empty bands cut off at 100 eV, G₀W₀'s gap is an unconverged 5.46 eV. Extrapolating the mesh, from 16 and 32 points, changes that by 0.00 eV. Extrapolating the basis, by runs with harder PAW files and cutoffs of up to 260 eV on a coarser mesh, and by a remainder that is fitted to higher cutoffs in small cells, changes it by +0.25 eV. The numerical error is about ±0.08 eV, mostly from the basis.", "Spin–orbit coupling changes r²SCAN's gap by under 0.02 eV."]}, "run_times": {"this_property": ["G₀W₀@r²SCAN quasiparticle energies with their ground state, 6 runs (14 atoms): from 6 s (2 k-points, 432 bands, 100 eV screening cutoff) to 39 s (2 k-points, 1,658 bands, 260 eV screening cutoff) on 4 vCPUs (AMD EPYC), summing to 2.2 min.", "r²SCAN single point with band energies, 2 runs (14 atoms, 54 k-points): 5 s (bands at 5 k-points) and 6 s (bands at 1 k-point) on 4 vCPUs (AMD EPYC).", "r²SCAN+SOC single point with band energies (14 atoms, 54 k-points, with a search for the band edges over many further k-points): 9 s on 16 vCPUs (AMD EPYC).", "Together these used 12 vCPU-minutes."]}}